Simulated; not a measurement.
{"formula": "CsCo2SbBr8", "space_group": "R-3", "property": "effective masses", "method": {"name": "r²SCAN+U+rVV10 without spin–orbit coupling or phonons, as the bare bands' conductivity masses, averaged over each edge's carriers at 300 K", "program": "The DFT code and BoltzTraP2 26.3.1"}, "notes": ["A carrier's mass is the harmonic mean over directions.", "The distance to the next band is the least at one k-point, among the states within 0.1 eV of the edge.", "Spin–orbit coupling on its heavy atoms can change the masses markedly.", "The moments are held in their order, which a real crystal may have lost at 300 K. Another order, even of nearly the same energy, can halve or double a heavy mass.", "Values are capped at 50 mₑ. A heavier mass is only rough, and the interpolation's noise can make it far too light.", "These masses can depend strongly on the U, and with the same U two codes differed by a quarter in one of our tests. Real carriers in such a crystal may hop as small polarons, which are left out.", "Coordinates of k are in the reciprocal axes of the conventional cell.", "The remaining notes are on the crystal's structure and ground state.", "In our tests on five chlorides and bromides, the gap in r²SCAN with a U was up to 1.5 eV too narrow.", "With spin–orbit coupling a gap in r²SCAN+U+rVV10 is usually too narrow, so it needn't be nearer the real one than the gap without.", "r²SCAN+U+rVV10 can choose the wrong magnetic order, or give one to a crystal that really has none."], "caution": "Some of these results are doubtful; see the notes after them.", "structure": {"cell": {"a": 6.747, "c": 29.023}, "sites": [["Cs", "3a", 0, 0, 0], ["Co", "6c", 0, 0, 0.2491], ["Sb", "3b", 0, 0, 0.5], ["Br", "6c", 0, 0, 0.3298], ["Br", "18f", -0.0017, 0.3158, 0.8892]], "relaxed_in": "r²SCAN+U+rVV10 (U = 2.3 eV on Co)", "starting_structure": "a calculated one from the Alexandria database"}, "values": {"electron_mass_mₑ": 10, "electron_masses_by_direction_mₑ": {"in the ab plane": 7.3, "along c": "over 50"}, "electron_density_of_states_mass_mₑ": 13, "effective_density_of_conduction_states_at_300_K_per_cm3": 1.2e+21, "conduction_bottom_at": "near k = (0.34, 0.32, 0.02)", "distance_to_the_next_conduction_band_of_its_spin_eV": 0.17, "hole_mass_mₑ": 7.0, "hole_masses_by_direction_mₑ": {"in the ab plane": 8.0, "along c": 5.6}, "hole_density_of_states_mass_mₑ": 11, "effective_density_of_valence_states_at_300_K_per_cm3": 9.4e+20, "valence_top_at": "zone-boundary point k = (0, 0.5, 1)", "distance_to_the_next_valence_band_of_its_spin_eV": 0.05}, "ground_state": {"method": "r²SCAN+U+rVV10", "program": "dft", "energy_above_hull_meV_per_atom": 66, "magnetic_order": "antiferromagnetic"}, "notes_on_the_results": {"notes": ["Electrons, whose edge lies at a point near k = (0.34, 0.32, 0.02): 7.29 mₑ in the ab plane and 83 along c, with a harmonic mean of 10.5. Their density-of-states mass, with all bands and valleys, is 13.4 mₑ. At the edge's own wavevector, the next band of its spin lies 0.20 eV higher. Among the states within 0.1 eV of the edge, that vertical distance falls to about 0.17 eV.", "HSE06 puts the conduction bottom at zone-boundary point k = (0.5, 0, 0.5), so the electrons' masses may differ from these."], "on_the_method": {"known_error": "We have no test on magnets or on bands as narrow as its electrons' and holes', whose masses depend strongly on the functional and the U, and whose real carriers often hop as small polarons."}}, "run_times": {"this_property": ["r²SCAN+U+rVV10 single point with band energies, 6 runs (12 atoms, 108 k-points, spin-polarised): from 26 s (bands at 7 k-points) to 1.9 min (bands at 320 k-points) on 16 vCPUs, summing to 6.0 min.", "BoltzTraP2, band interpolation and Boltzmann transport (12 atoms, 12 bands, 266 irreducible k-points): 6 s on 4 vCPUs (AMD EPYC).", "Together these used 96 vCPU-minutes."]}}